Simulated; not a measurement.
{"formula": "AuGa2Cl8", "space_group": "C2/m", "property": "relaxed structure and formation energy", "method": {"name": "r²SCAN+rVV10", "program": "dft", "known_error": "On crystals of molecules or chains in our tests, it missed measured formation enthalpies by 0.07 eV per atom and volumes by 3% on average. Its competing phases and elements may have used any of our builds. Put on one zero, their energies agreed within 0.13 meV per atom in nine of ten, but about one magnetic run in fifty ended in another state."}, "notes": ["The values with spin–orbit coupling rest on a further run, with no atom moved and the spins started along c. All the others leave it out.", "The hull is built from a list of measured and predicted phases of these elements, in the same method. Most of those were relaxed by a learned potential and then loosely by DFT, which in a few left the potential's cell as it was.", "In our tests the cohesive energies of 22 transition metals missed by 0.4 eV per atom on average, and a compound carries its elements' errors in proportion.", "The cohesive energy is relative to free atoms, and not to free molecules.", "A label such as Cl1 counts that element's sites, in the structure's order.", "The formation energy is relative to fcc Au, α-Ga and Cl₂ molecules.", "Another structure of this formula may hold other molecules, as an isomer does, and then isn't a form of the same compound.", "Its gap is called direct or indirect in the zone of the magnetic cell, which is twice as large as the crystal's primitive cell and folds its bands.", "Without a U, the gap in r²SCAN+rVV10 of a compound with moments on an open d shell can be several times too narrow.", "r²SCAN+rVV10 can choose the wrong magnetic order, or give one to a crystal that really has none."], "caution": "Some of these results are doubtful; see the notes after them.", "values": {"formation_energy_eV_per_atom": -1.095, "energy_above_hull_meV_per_atom": 14, "cohesive_energy_eV_per_atom": 2.95, "band_gap_eV": 0.85, "gap_is_direct": false, "least_direct_gap_eV": 0.89, "density_g_per_cm3": 3.5, "volume_Å3_per_atom": 26.77, "magnetic_order": "antiferromagnetic", "kind_of_order_is_decided_in_this_method": true, "net_moment_μB_per_formula_unit": 0.0, "formation_energy_with_spin_orbit_eV_per_atom": -1.093, "band_gap_with_spin_orbit_eV": 0.83, "dimensions_of_bonding": 0, "is_polar": false, "nearest_neighbours_Å": {"Ga–Cl": 2.12, "Au–Cl": 2.45}, "neighbours": {"Au": "6 Cl (4 at 2.45 and 2 at 3.21 Å) [AuCl₄ square, angles 85 to 95°]", "Ga": "4 Cl (1 at 2.12, 1 at 2.15 and 2 at 2.26 Å) [GaCl₄ tetrahedron, angles 93 to 115°]", "Cl1": "1 Ga at 2.15 Å and 1 Au at 3.21 Å (Ga–Cl–Au 160°)", "Cl2": "1 Ga at 2.12 Å", "Cl3": "1 Ga at 2.26 Å and 1 Au at 2.45 Å (Ga–Cl–Au 90°)"}, "shortest_distances_of_other_pairs_Å": {"Au–Ga": 3.35}, "lowest_mixture_of_other_formulas": [{"formula": "GaCl3", "space_group": "P2_1/c", "share_of_atoms": 0.727, "formation_energy_eV_per_atom": -1.366, "structure_is_by_analogy": true}, {"formula": "AuCl2", "space_group": "P-1", "share_of_atoms": 0.273, "formation_energy_eV_per_atom": -0.421, "structure_is_from": "the Materials Project"}], "energy_above_that_mixture_meV_per_atom": 14}, "structure": {"cell": {"a": 11.954, "b": 7.256, "c": 6.791, "beta": 91.21}, "sites": [["Au", "2a", 0, 0, 0], ["Ga", "4i", 0.2137, 0, 0.3268], ["Cl", "4i", 0.1606, 0, 0.6271], ["Cl", "4i", 0.3894, 0, 0.2916], ["Cl", "8j", 0.1239, 0.2272, 0.1585]], "relaxed_in": "r²SCAN+rVV10", "before_relaxation": {"source": "a calculated one, made by putting other elements into a structure from the Materials Project or the Crystallography Open Database and relaxing it with the learned potential PET-OMat", "space_group": "C2/m", "cell": {"a": 12.928, "b": 8.187, "c": 7.319, "beta": 92.59}, "sites": [["Au", "2a", 0, 0, 0], ["Ga", "4i", 0.2015, 0, 0.3199], ["Cl", "4i", 0.1745, 0, 0.6082], ["Cl", "4i", 0.3596, 0, 0.2454], ["Cl", "8j", 0.1067, 0.2018, 0.1706]]}}, "notes_on_the_results": {"notes": ["DFT reaches this structure both by itself and after a learned potential has taken the relaxation's first steps. No distortion of lower symmetry was looked for, except any that an order of spins or orbitals brings, so the crystal may be unstable against one.", "The crystal's relaxation moved far from the starting structure.", "Through its 6 Cl, Au shares edges with 2 Ga, and corners with 2 Ga. Through its 4 Cl, Ga shares an edge with 1 Au, and a corner with 1 Au.", "The strongest bonds, judged by their lengths, form separate AuGa₂Cl₈ groups, and the shortest contact between those is Au–Cl at 3.21 Å.", "The GaCl₃ in the mixture lies 5 meV per atom below a measured form, which is in space group C2/m (COD 8103997).", "Another structure of this formula, one built by analogy with a form of CuGa₂Cl₈, in space group P2_1/c, lies 4 meV per atom above the crystal, which counts as a tie, and its volume is about 4% larger."]}, "run_times": {"relaxation_and_ground_state": ["r²SCAN+rVV10 single point, 3 runs (11 atoms): from 16 s (72 k-points, light settings) to 23 s (30 k-points, spin-polarised) on 4 vCPUs (Intel Xeon), summing to 57 s.", "r²SCAN+rVV10 single point, 18 runs (spin-polarised): from 7 s (11 atoms, 72 k-points, light settings) to 20 s (22 atoms, 36 k-points, light settings) on 16 vCPUs (Intel Xeon), summing to 3.8 min.", "r²SCAN+rVV10 relaxation, 6 runs (spin-polarised): from 11 s (11 atoms, 36 k-points, 2 steps) to 49 s (22 atoms, 72 k-points, 2 steps) on 16 vCPUs (Intel Xeon), summing to 2.2 min.", "r²SCAN+rVV10 single point with band energies, 3 runs (22 atoms, spin-polarised): from 36 s (32 k-points, bands at 14 k-points) to 1.8 min (72 k-points, bands at 89 k-points) on 16 vCPUs (Intel Xeon), summing to 3.9 min.", "r²SCAN+rVV10+SOC single point with band energies (22 atoms, 32 k-points, bands at 14 k-points): 59 s on 16 vCPUs (Intel Xeon).", "Together these used 3.0 vCPU-hours."]}}